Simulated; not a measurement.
{"formula": "AcRh(AsO4)2", "space_group": "C2/m", "property": "spin–orbit splittings at the band edges", "method": {"name": "r²SCAN with spin–orbit coupling", "program": "dft", "known_error": "In our tests on 11 semiconductors with no atom heavier than tellurium, r²SCAN's split-off energies were typically 5% under the measured ones (in Carrier and Wei, arXiv:cond-mat/0403409), while its gaps are usually too narrow, and its spin splittings have had only one test against measurement (Sakano et al., arXiv:1205.3005)."}, "notes": ["The bands, and so the gap, were made self-consistent with spin–orbit coupling, with no atom moved.", "The crystal has an inversion, which with time reversal keeps every level twofold, so no band's spins are split.", "Coordinates of k are in the reciprocal axes of the conventional cell.", "The remaining notes are on the crystal's structure and ground state.", "In our tests on compounds of Rh, Ir, Pd, Pt or Au with oxygen or a halogen, the gap in r²SCAN was typically 30 to 50% narrower than HSE06's, which may itself be too wide."], "values": {"r²SCAN_gap_without_the_coupling_eV": 1.77, "r²SCAN_gap_with_the_coupling_eV": 1.78, "valence_top_at": "zone-boundary point k = (1, 0, −0.5)", "conduction_bottom_at": "zone-boundary point k = (0.5, 0.5, 0)", "valence_spin_splitting_meV": 0, "valence_spin_splitting_coefficient_α_eV_Å": 0, "conduction_spin_splitting_meV": 0, "conduction_spin_splitting_coefficient_α_eV_Å": 0}, "structure": {"cell": {"a": 8.109, "b": 5.495, "c": 7.437, "beta": 94.2}, "sites": [["Rh", "2a", 0, 0, 0], ["Ac", "2c", 0, 0, 0.5], ["As", "4i", 0.3722, 0, 0.2016], ["O", "4i", 0.2474, 0, 0.0142], ["O", "4i", 0.3032, 0, 0.4111], ["O", "8j", 0.0035, 0.2467, 0.7947]], "relaxed_in": "r²SCAN", "starting_structure": "a calculated one from the Alexandria database"}, "ground_state": {"method": "r²SCAN", "program": "dft", "energy_above_hull_meV_per_atom": 42, "magnetic_order": "none"}, "notes_on_the_results": {"notes": ["Without the coupling, neither edge is a threefold level that lies clear of the other bands, so no split-off energy is given."]}, "run_times": {"this_property": ["r²SCAN+SOC single point with band energies (12 atoms, 63 k-points, with a search for the band edges over many further k-points): 7.9 min on 16 vCPUs (Intel Xeon)."]}}